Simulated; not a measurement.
{"formula": "SiAs2", "space_group": "Pa-3", "property": "Seebeck coefficient against doping and temperature", "of": {"carriers": "electrons"}, "method": {"name": "Boltzmann equation at a constant relaxation time, on r²SCAN's bands with spin–orbit coupling", "program": "The DFT code and BoltzTraP2 26.3.1", "known_error": "In our tests on six undoped semimetals at 300 K, it had the wrong sign in four, and missed the measured coefficients by 9 to 177 μV/K. In later tests with the DFT code on ScAs and WSi₂, whose bands overlap by over 1 eV, it had the right signs, and missed their small coefficients by up to 7 μV/K. Our only test on a doped crystal whose bands overlap by over 0.1 eV in r²SCAN was Cu₃SbSe₄, which is really a semiconductor, and there it missed measured coefficients by up to 340 μV/K."}, "notes": ["Each mass is that of one parabolic band with as many electrons and the same conductivity or Seebeck coefficient. Those are of the electrons alone, and count the undoped crystal's own among them.", "While one sign of carrier conducts, the coefficient depends on how the relaxation time changes with energy, and not on its length. The second set of values has scattering in proportion to the density of states, which in doped crystals missed measurements by more, nearly always falling short, and sometimes had the wrong sign. Among undoped semimetals it had the measured sign in CoSi, NbP, NbAs, TaAs and ScAs, but on r²SCAN's bands not in Fe₂VAl.", "Doping only moves the Fermi level in the static crystal's bands, which is crude at 10²¹ per cm³. Phonon drag and polarons are left out, and whether the crystal can be so doped or so heated isn't calculated.", "The remaining notes are on the crystal's structure and ground state.", "A real form can lie above another if it is made at high pressure or temperature. DFT can also misrank two forms, as r²SCAN puts rutile above anatase, and hcp Co above bcc."], "caution": "Some of these results are doubtful; see the notes after them.", "structure": {"cell": {"a": 6.055}, "sites": [["Si", "4a", 0, 0, 0], ["As", "8c", 0.3853, 0.3853, 0.3853]], "relaxed_in": "r²SCAN", "starting_structure": "a calculated one from the Materials Project"}, "values": {"net_doping_per_cm3": [1e+18, 1e+19, 1e+20, 1e+21], "seebeck_coefficient_microvolt_per_K": {"300 K": [6, 6, 6, 7], "600 K": [10, 10, 10, 5], "900 K": [11, 11, 10, 0]}, "seebeck_coefficient_with_scattering_by_density_of_states_microvolt_per_K": {"300 K": [2, 3, 3, -1], "600 K": [0, 0, 0, -12], "900 K": [-6, -6, -6, -13]}, "conductivity_over_relaxation_time_1e18_per_ohm_m_s": {"300 K": [190, 190, 190, 170], "600 K": [190, 190, 190, 170], "900 K": [190, 190, 190, 180]}, "undoped_seebeck_coefficient_microvolt_per_K": {"300 K": 6, "600 K": 10, "900 K": 11}, "undoped_seebeck_coefficient_with_scattering_by_density_of_states_microvolt_per_K": {"300 K": 2, "600 K": 0, "900 K": -6}, "undoped_conductivity_over_relaxation_time_1e18_per_ohm_m_s": {"300 K": 190, "600 K": 190, "900 K": 190}, "undoped_carriers_of_each_sign_per_cm3": {"300 K": 8.8e+20, "600 K": 9e+20, "900 K": 9.5e+20}, "fermi_level_above_the_conduction_band_bottom_eV": {"300 K": [0.5, 0.5, 0.51, 0.63], "600 K": [0.5, 0.5, 0.51, 0.63], "900 K": [0.5, 0.51, 0.52, 0.64]}, "conductivity_mass_in_electron_masses": {"300 K": [0.27, 0.27, 0.27, 0.29], "600 K": [0.27, 0.27, 0.27, 0.29], "900 K": [0.28, 0.28, 0.28, 0.3]}, "seebeck_mass_in_electron_masses": {"300 K": [0.63, 0.63, 0.63, 0.66], "600 K": [0.64, 0.64, 0.64, 0.67], "900 K": [0.66, 0.66, 0.66, 0.71]}, "highest_power_factor_over_relaxation_time_1e10_W_per_m_K2_s": {"900 K": 0.00095}, "doping_at_that_power_factor_per_cm3": {"900 K": 1e+21}, "seebeck_coefficient_at_that_power_factor_microvolt_per_K": {"900 K": 0}, "overlap_of_these_bands_eV": 0.74}, "ground_state": {"method": "r²SCAN", "program": "dft", "energy_above_hull_meV_per_atom": 146, "magnetic_order": "none"}, "notes_on_the_results": {"notes": ["The undoped crystal's own electrons and holes change the coefficient by 10 μV/K or more up to 10²¹ per cm³ at 300 K, up to 10²¹ at 600 K and up to 10²¹ at 900 K, and the second set's often at heavier doping and lower temperature too. Those values, of which some even have their sign reversed, hang on the overlap, and on giving electrons and holes the same relaxation time. r²SCAN can close a real gap. HSE06 gives these bands no gap.", "The bands have an overlap of 0.74 eV, against an overlap of 0.74 eV without spin–orbit coupling. A narrow gap or an overlap can change much with the method, and these results with it.", "Within 0.3 eV of their bottom, the conduction bands have minima at R (one valley, shared by 3 bands) and at R (one valley, 0.02 eV higher). Valleys with a barrier of under 15 meV between them count as one.", "BoltzTraP2 interpolated the bands from 619 k-points that symmetry leaves distinct, and misses further points in and around the overlap by about 3 meV.", "If the real crystal has a gap, even HSE06 may leave it too narrow or closed, since the structure was relaxed without one, which can move the bonds that set it.", "The undoped values hang on the overlap, and the coefficient above all on the assumption that electrons and holes have the same relaxation time. At 900 K the two sets disagree even in its sign, so the bands alone don't settle it.", "The highest power factor is sought among the dopings of 10¹⁷ to 10²¹ per cm³ that give the coefficient the carriers' own sign, and leave the Fermi level within 0.5 eV of the overlap. At 900 K it is still rising at one of those limits. At 300 and 600 K there is no such doping. At 900 K its coefficient is under 100 μV/K in size, so the carriers' own conduction of heat would leave a poor thermoelectric.", "The remaining notes are on the crystal's structure and ground state.", "The crystal lies 146 meV per atom above another structure of this formula, one from the Materials Project in space group Pbam, whose strongest bonds, judged by their lengths, form layers."]}, "run_times": {"this_property": ["r²SCAN+SOC single point with band energies, 4 runs (12 atoms, 250 k-points): from 13 s (bands at 22 k-points) to 60 s (bands at 247 k-points) on 16 vCPUs (AMD EPYC), summing to 2.7 min.", "BoltzTraP2, band interpolation and Boltzmann transport (12 atoms, 9 bands, 619 irreducible k-points): 19 s on 4 vCPUs (AMD EPYC).", "BoltzTraP2, band interpolation and search for valleys (12 atoms, 9 bands, 619 irreducible k-points): 15 s on 4 vCPUs (AMD EPYC).", "Together these used 46 vCPU-minutes."]}}